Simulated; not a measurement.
{"formula": "La3PdSi3", "space_group": "C2/m", "property": "relaxed structure and formation energy", "method": {"name": "r²SCAN", "program": "dft", "known_error": "On alloys and other crystals with few anions or none in our tests, it missed measured formation enthalpies by 0.05 eV per atom and volumes by 1.5% on average. Its competing phases and elements may have used any of our builds. Put on one zero, their energies agreed within 0.13 meV per atom in nine of ten, but about one magnetic run in fifty ended in another state."}, "notes": ["The hull is built from a list of measured and predicted phases of these elements, in the same method. Most of those were relaxed by a learned potential and then loosely by DFT, which in a few left the potential's cell as it was.", "In our tests the cohesive energies of 22 transition metals missed by 0.4 eV per atom on average, and a compound carries its elements' errors in proportion.", "The states at the Fermi level are averaged over about 0.1 eV.", "A label such as La1 counts that element's sites, in the structure's order.", "The formation energy is relative to double hcp La, fcc Pd (ferromagnetic in r²SCAN, unlike the real metal; the moments lower that metal by about 10 meV per Pd atom) and diamond Si.", "r²SCAN can give a metal moments that are too large, or that the real one lacks, and can choose the wrong order."], "caution": "Some of these results are doubtful; see the notes after them.", "values": {"formation_energy_eV_per_atom": -0.889, "energy_above_hull_meV_per_atom": 9, "cohesive_energy_eV_per_atom": 5.16, "band_gap_eV": 0.0, "states_at_fermi_level_per_eV_per_atom": 0.31, "unenhanced_sommerfeld_coefficient_mJ_per_K2_per_mol_of_atoms": 0.72, "density_g_per_cm3": 5.89, "volume_Å3_per_atom": 24.48, "magnetic_order": "antiferromagnetic", "kind_of_order_is_decided_in_this_method": false, "net_moment_μB_per_formula_unit": 0.0, "dimensions_of_bonding": 3, "is_polar": false, "nearest_neighbours_Å": {"Si–Si": 2.38, "Pd–Si": 2.54, "La–Si": 3.05}, "neighbours": {"La1": "7 Si (1 at 3.21, 2 at 3.24 and 4 at 3.35 Å), 4 Pd (1 at 3.22, 1 at 3.24 and 2 at 3.28 Å) and 1 La at 3.93 Å", "La2": "7 Si at 3.15 to 3.28 Å and 6 La at 3.77 to 3.87 Å", "La3": "6 Si at 3.05 to 3.29 Å, 2 Pd at 3.11 Å and 4 La (2 at 3.77, 1 at 3.85 and 1 at 3.93 Å)", "Pd": "3 Si (2 at 2.54 and 1 at 2.59 Å) and 6 La at 3.11 to 3.28 Å", "Si1": "1 Si at 2.38 Å, 2 Pd at 2.54 Å and 6 La at 3.05 to 3.35 Å", "Si2": "2 Si at 2.47 and 2.49 Å (112° apart) and 7 La (4 at 3.15, 2 at 3.20 and 1 at 3.28 Å)", "Si3": "1 Si at 2.47 Å, 1 Pd at 2.59 Å (Si–Si–Pd 108°) and 7 La at 3.18 to 3.35 Å"}, "lowest_mixture_of_other_formulas": [{"formula": "La4Si3", "space_group": "I-43d", "share_of_atoms": 0.4, "formation_energy_eV_per_atom": -0.762, "structure_is_by_analogy": true}, {"formula": "La2PdSi3", "space_group": "P6/mmm", "share_of_atoms": 0.343, "formation_energy_eV_per_atom": -0.984, "structure_is_by_analogy": true}, {"formula": "LaPdSi", "space_group": "P2_1/c", "share_of_atoms": 0.257, "formation_energy_eV_per_atom": -0.994, "structure_is_from": "the Materials Project"}], "energy_above_that_mixture_meV_per_atom": 9}, "structure": {"cell": {"a": 11.201, "b": 4.424, "c": 15.043, "beta": 113.14}, "sites": [["La", "4i", 0.088, 0, 0.3977], ["La", "4i", 0.1032, 0, 0.9247], ["La", "4i", 0.2669, 0, 0.2195], ["Pd", "4i", 0.214, 0, 0.6305], ["Si", "4i", 0.3919, 0, 0.4401], ["Si", "4i", 0.3973, 0, 0.9264], ["Si", "4i", 0.4367, 0, 0.7762]], "relaxed_in": "r²SCAN", "before_relaxation": {"source": "a guess, made by putting other elements into a known structure and scaling its cell", "space_group": "C2/m", "cell": {"a": 11.019, "b": 4.449, "c": 14.274, "beta": 110.3}, "sites": [["La", "4i", 0.0263, 0, 0.3764], ["La", "4i", 0.104, 0, 0.923], ["La", "4i", 0.2426, 0, 0.2257], ["Pd", "4i", 0.2552, 0, 0.5963], ["Si", "4i", 0.3771, 0, 0.455], ["Si", "4i", 0.3883, 0, 0.9248], ["Si", "4i", 0.4622, 0, 0.7699]]}}, "notes_on_the_results": {"notes": ["DFT reaches this structure both by itself and after a learned potential has taken the relaxation's first steps. No distortion of lower symmetry was looked for, except any that an order of spins or orbitals brings, so the crystal may be unstable against one.", "The crystal's relaxation moved far from the starting structure.", "Another structure of this formula, one from Alexandria in space group Imm2, lies 23 meV per atom above the crystal.", "The magnetic order is undecided, since the lowest states are too close to rank with confidence."]}, "run_times": {"relaxation_and_ground_state": ["The learned potential PET-MAD, first guess at the structure, which DFT may not use (14 atoms): 12 s on 4 vCPUs (AMD EPYC).", "r²SCAN single point, 2 runs (14 atoms, 36 k-points, spin-polarised): 30 to 31 s each on 4 vCPUs (AMD EPYC).", "r²SCAN single point, 17 runs: from 8 s (14 atoms, 120 k-points, light settings) to 94 s (28 atoms, 60 k-points, spin-polarised, light settings) on 16 vCPUs, summing to 11 min.", "r²SCAN relaxation, 2 runs (14 atoms, spin-polarised): 21 s (54 k-points, 8 steps) and 44 s (144 k-points, 6 steps) on 16 vCPUs (AMD EPYC).", "r²SCAN single point with band energies (28 atoms, 192 k-points, bands at 122 k-points, spin-polarised): 3.1 min on 16 vCPUs (AMD EPYC).", "Together these used 4.2 vCPU-hours."]}}